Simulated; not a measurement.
{"molecule": "AlBrI2", "what": "The cross section and rate for the ionisation of bromodiiodoaluminium by electrons, with its polarisability, in the gas", "formula": "AlBrI2", "about": "Each species is calculated as one molecule in vacuum, in its lowest form found. Molecules are chosen to fill series, and some have never been made.", "series": ["The ions of MBrI2, in the gas", "The ions of AlI2X, in the gas", "The ions of AlBrX2, in the gas", "The ions of AlBr₃₋ₙIₙ, in the gas", "The ions of AlBrIₙ, in the gas"], "method": {"structure": "The lowest form found of the neutral, a singlet, from starts that the learned potential OrbMol-v2 proposed. It was relaxed in ωB97X-D3(BJ), in PySCF.", "cross_section": "The binary-encounter-Bethe (BEB) model of Kim and Rudd (Phys. Rev. A 50, 3954), a formula with no fitted constant, on the binding and kinetic energies of Hartree–Fock orbitals from PySCF 2.15.1. Those are in def2-TZVP. The level with the largest share (92%) of the orbital that ωB97X-D3(BJ)'s ion lacks is moved to ωB97M-V's vertical ionisation energy, as is any that lies above that, and the others keep Hartree–Fock's energies, which are often too deep. The rates depend strongly on those levels, so they're rougher than the peak. It's the total over all the ions that a collision gives, but leaves out excitation followed by autoionisation. Orbitals of like energies are listed together. Atoms beyond Ne have that basis uncontracted, and SBKJC core potentials, after Huo and Kim (Chem. Phys. Lett. 319, 576). Ionisation from those cores is left out.", "on_G₀W₀'s_levels": "The same sum, on ωB97X-D3(BJ)'s orbitals in that basis, with their binding energies from PySCF's G₀W₀ (density-fitted, by analytic continuation), and with no level moved. Each estimates a band of the photoelectron spectrum, without spin–orbit coupling, though beyond about 20 eV a real band often breaks up into satellites. Levels that DFT puts deeper than 40 eV only keep DFT's energies, and are marked so. A level's make-up is Löwdin's, in the free atoms' orbitals.", "dipole_and_polarisability": "ωB97M-V without its VV10 term, in PySCF, with all electrons in x2c-TZVPPall and diffuse functions. The polarisability is the electronic part alone, from the dipole in small static fields."}, "checks_against_measurements": ["On 13 measured peak cross sections of main-group molecules (etchants, CO2 and halides of Si, Ga, Ge and Sn), BEB on Hartree–Fock's levels is off by a mean of 1.54 Å² (20.6%), and it misses the limits that were set beforehand (20% in values, 50% in their differences, and 85% of those with the right sign). Its mean signed error is -9.8%, and its largest is 3.71 Å². Its differences between related molecules are 38% off, and 10 of the 11 that are clearly not zero have the right sign. On those 13, BEB on G₀W₀'s levels is off by 22.7%, and misses the limits too. On 7 more (alcohols, oxides of nitrogen and C2H2), which are too few to judge, the two are off by 12.5% and 20.6%, or 16.1% and 19.5% with a rough value for SiMe4.", "The rates, and the cross sections away from the peak, aren't checked.", "On 240 measured photoelectron bands up to 20 eV, of 50 small closed-shell molecules with no metal (matched in order), G₀W₀ is off by a mean of 0.24 eV (1.6%) and at most 1.0 eV, which passes the limit of 3% that was set beforehand. On 58 measured first bands of closed shells, many with heavy atoms, G₀W₀ is off by a mean of 0.15 eV (1.3%) and at most 0.5 eV, which passes the limit of 3% that was set beforehand. Radicals' aren't checked.", "On 16 measured polarisabilities (of hydrides, halides, three metallocenes and OsO4), ωB97M-V is off by a mean of 0.31 Å³ (3.6%), which passes the limit of 6% that was set beforehand, as do its trends. It had no case like this one, so this counts as unchecked."], "vertical_ionisation_energy_eV": {"ωB97M-V": 9.85, "PBE0-D3(BJ)": 9.47, "r²SCAN-D4": 9.28, "B2GP-PLYP-D3(BJ)": 9.69, "CCSD(T)": 9.82}, "Hartree–Fock_orbitals_[binding_eV,kinetic_eV,electrons]": [[10.3, 14.0, 2, "moved to the ionisation energy"], [10.7, 12.9, 2], [11.0, 13.1, 4], [11.5, 16.6, 2], [12.2, 15.9, 2], [12.9, 14.5, 4], [15.3, 12.7, 2], [24.8, 9.9, 4], [28.4, 12.8, 2]], "BEB_cross_section_Å²": {"10 eV": 0.0303, "12 eV": 1.07, "15 eV": 4.22, "20 eV": 8.78, "30 eV": 13.7, "50 eV": 16.5, "70 eV": 16.3, "100 eV": 14.9, "200 eV": 10.8, "500 eV": 5.9, "1000 eV": 3.48}, "its_peak": {"eV": 56, "Å²": 16.5}, "BEB_rate_coefficient_for_Maxwellian_electrons_m³_per_s": {"kT = 2 eV": {"value": 6.3e-16, "with_the_methods'_highest_and_lowest_ionisation_energies": [6.3e-16, 7.2e-16]}, "kT = 3 eV": {"value": 5.1e-15, "with_the_methods'_highest_and_lowest_ionisation_energies": [5.1e-15, 5.5e-15]}, "kT = 5 eV": {"value": 3.1e-14, "with_the_methods'_highest_and_lowest_ionisation_energies": [3.1e-14, 3.2e-14]}, "kT = 10 eV": {"value": 1.4e-13, "with_the_methods'_highest_and_lowest_ionisation_energies": [1.4e-13, 1.5e-13]}}, "on_G₀W₀'s_levels": {"G₀W₀_levels_[binding_eV,kinetic_eV,electrons,make-up]": [[10.0, 14.4, 2, "92% I 5p"], [10.3, 13.1, 2, "99% I 5p"], [10.6, 13.6, 4, "82% I 5p"], [11.0, 16.9, 2, "58% Br 4p, 40% I 5p"], [11.7, 15.3, 2, "72% Br 4p"], [12.2, 13.7, 2, "51% I 5p, 30% Br 4p"], [12.4, 15.1, 2, "42% Br 4p, 40% I 5p"], [14.6, 12.3, 2, "33% Br 4p, 31% I 5p"], [21.5, 10.1, 4, "83% I 5s"], [24.4, 13.0, 2, "84% Br 4s"]], "BEB_cross_section_Å²": {"12 eV": 1.35, "15 eV": 4.87, "20 eV": 9.64, "30 eV": 15.0, "50 eV": 17.8, "70 eV": 17.5, "100 eV": 15.9, "200 eV": 11.5, "500 eV": 6.25, "1000 eV": 3.67}, "its_peak": {"eV": 54, "Å²": 17.8}, "BEB_rate_coefficient_for_Maxwellian_electrons_m³_per_s": {"kT = 2 eV": 7.3e-16, "kT = 3 eV": 5.8e-15, "kT = 5 eV": 3.5e-14, "kT = 10 eV": 1.6e-13}, "agreement": "Its first level, at 10.03 eV, is within 1% of ωB97M-V's vertical ionisation energy without its spin–orbit shift. Its peak is 8% above that on Hartree–Fock's levels, and its rate at kT = 3 eV is 15% above theirs."}, "in_ωB97M-V": {"dipole_moment_D": 0.36, "mean_polarisability_Å³": 17.2}, "atoms_in_ωB97X-D3(BJ)_Å": "Al 0.000 0.000 0.000; Br -2.119 -0.682 -0.025; I 1.240 -0.073 2.080; I 1.038 0.810 -2.035", "run_times": ["ωB97X-D3(BJ) relaxations of a neutral species, with its vibrations, and its single points in four functionals and with spin–orbit coupling, and its ions at that structure, its Hartree–Fock orbitals and its dipole in small fields, in PySCF (4 atoms): 696 s on 8 vCPUs (AMD EPYC).", "ωB97X-D3(BJ) single points of a neutral and its cation, with the neutral's Hartree–Fock orbitals and G0W0 levels, in PySCF (4 atoms): 120 s on 4 vCPUs (Intel Xeon)."]}